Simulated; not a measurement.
{"formula": "K5AuO2Te", "space_group": "P4/mmm", "property": "effective masses", "method": {"name": "r²SCAN+rVV10 without spin–orbit coupling or phonons, as the bare bands' conductivity masses, averaged over each edge's carriers at 300 K", "program": "The DFT code and BoltzTraP2 26.3.1", "known_error": "We have no test on bands as narrow as its holes', whose masses depend strongly on the functional, and whose real carriers often hop as small polarons, while in our tests the electrons' masses of 12 semiconductors were 8% off HSE06's."}, "notes": ["A carrier's mass is the harmonic mean over directions.", "The distance to the next band is the least at one k-point, among the states within 0.1 eV of the edge.", "Spin–orbit coupling on its heavy atoms can change the masses markedly.", "The remaining notes are on the crystal's structure and ground state.", "In our tests on compounds of Rh, Ir, Pd, Pt or Au with oxygen or a halogen, the gap in r²SCAN+rVV10 was typically 30 to 50% narrower than HSE06's, which may itself be too wide.", "With spin–orbit coupling a gap in r²SCAN+rVV10 is usually too narrow, so it needn't be nearer the real one than the gap without."], "values": {"electron_mass_mₑ": 0.96, "electron_masses_by_direction_mₑ": {"in the ab plane": 0.8, "along c": 1.6}, "electron_density_of_states_mass_mₑ": 1.5, "effective_density_of_conduction_states_at_300_K_per_cm3": 4.8e+19, "conduction_bottom_at": "X", "distance_to_the_next_conduction_band_eV": 2.21, "hole_mass_mₑ": 3.4, "hole_masses_by_direction_mₑ": {"in the ab plane": 3.0, "along c": 4.9}, "hole_density_of_states_mass_mₑ": 5.3, "effective_density_of_valence_states_at_300_K_per_cm3": 3.1e+20, "valence_top_at": "Z", "distance_to_the_next_valence_band_eV": 0.0}, "structure": {"cell": {"a": 5.337, "c": 9.182}, "sites": [["K", "1a", 0, 0, 0], ["K", "4i", 0, 0.5, 0.2611], ["Au", "1b", 0, 0, 0.5], ["O", "2g", 0, 0, 0.2823], ["Te", "1c", 0.5, 0.5, 0]], "relaxed_in": "r²SCAN+rVV10", "starting_structure": "a calculated one from the Open Quantum Materials Database"}, "ground_state": {"method": "r²SCAN+rVV10", "program": "dft", "energy_above_hull_meV_per_atom": 0, "magnetic_order": "none"}, "notes_on_the_results": {"notes": ["Two bands meet at the valence top, to within 5 meV."]}, "run_times": {"this_property": ["r²SCAN+rVV10 single point with band energies (9 atoms, 36 k-points, bands at 30 k-points): 20 s on 4 vCPUs (Intel Xeon).", "r²SCAN+rVV10 single point with band energies, 4 runs (9 atoms, 36 k-points): from 10 s (bands at 195 k-points) to 33 s (bands at 320 k-points) on 16 vCPUs (Intel Xeon), summing to 73 s.", "BoltzTraP2, band interpolation and Boltzmann transport (9 atoms, 3 bands, 335 irreducible k-points): 4 s on 4 vCPUs (AMD EPYC).", "Together these used 21 vCPU-minutes."]}}